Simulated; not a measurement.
{"formula": "Na3AuTe2", "space_group": "R-3c", "property": "refractive index and optical absorption", "method": {"name": "r²SCAN+rVV10 by independent particles, moved to HSE06's gap, without excitons, local fields, phonons or spin–orbit coupling", "program": "dft", "known_error": "In our tests on 54 crystals with direct gaps over 1.2 eV, it missed the refractive index measured below the gap by 3% on average, while Abbe numbers were about a quarter too high, and absorption near the edge was often only half the measured."}, "notes": ["If p, d or f levels of Au and Te form a band edge, spin–orbit coupling mixes them, which can brighten a weak or forbidden transition, though not one that parity forbids, and can shrink the spread between polarisations.", "The onsets share the error of HSE06's gap. In our tests on 150 semiconductors to which it gave 1 to 4 eV, HSE06 missed the measured gap by 0.3 eV on average, and was up to about 1 eV too narrow in ionic ones.", "Coordinates of k are in the reciprocal axes of the conventional cell.", "The remaining notes are on the crystal's structure and ground state.", "The gap in r²SCAN+rVV10 is typically 20 to 30% too narrow, by our tests.", "With spin–orbit coupling a gap in r²SCAN+rVV10 is usually too narrow, so it needn't be nearer the real one than the gap without."], "caution": "Some of these results are doubtful; see the notes after them.", "structure": {"cell": {"a": 8.323, "c": 18.252}, "sites": [["Na", "18e", 0.3, 0, 0.25], ["Au", "6b", 0, 0, 0], ["Te", "12c", 0, 0, 0.1421]], "relaxed_in": "r²SCAN+rVV10", "starting_structure": "a calculated one from the Open Quantum Materials Database"}, "values": {"refractive_index_at_long_wavelengths": 2.31, "electronic_permittivity": 5.33, "refractive_index_at_589_nm": 2.51, "refractive_index_at_589_nm_by_polarisation": {"across c": 2.23, "along c": 2.99}, "birefringence_at_long_wavelengths": 0.596, "birefringence_at_589_nm": 0.767, "abbe_number": 8.3, "onset_of_direct_absorption_at_1_per_μm_eV": 3.21, "onset_above_band_gap_eV": 0.44, "onset_of_direct_absorption_at_10_per_μm_eV": 3.59, "direct_absorption_at_589_nm_per_μm": 0, "efficiency_of_an_ideal_solar_cell_0.5_μm_thick_by_direct_absorption_percent": 2.3}, "ground_state": {"method": "r²SCAN+rVV10", "program": "dft", "energy_above_hull_meV_per_atom": 0, "magnetic_order": "none"}, "notes_on_the_results": {"notes": ["Every transition is moved up by 0.51 eV, which makes the least direct gap 3.10 eV, as in HSE06. The band gap in HSE06 is 2.77 eV, and without phonons nothing is absorbed between the two.", "The transition across r²SCAN+rVV10's least direct gap, at the zone-boundary point k = (0, 0.5, 1), is forbidden or nearly so: its Kane energy 2|p|²/m is under 0.01 eV. The first transition at that point whose mean Kane energy is 1 eV or more lies 0.09 eV higher.", "Some polarisation reaches 1 per μm at 3.19 eV, and at 3.51 eV all of them do, a spread of 0.32 eV. By axis, it is first reached at 3.19 eV across c and 3.51 eV along c.", "Up to 10 eV, the mean ε₂, smoothed by 0.1 eV, has peaks of 18 at 4.1 eV and 6.7 at 6.3 eV.", "Sunlight (AM1.5G) offers 3.3 mA/cm² above the band gap of 2.77 eV, of which a film 500 nm thick on a mirror, with no reflection at its front, absorbs 1.0 by direct transitions. With only the radiative loss of a perfect absorber with that gap, a film's efficiency would be 2.3%. With so indirect a gap a real film also absorbs with a phonon's help, as silicon does, and could be far more efficient.", "Spin–orbit coupling, which is left out, narrows the least direct gap by 0.15 eV, and may move the onsets by as much."]}, "run_times": {"this_property": ["HSE06 single point with band energies (12 atoms, 3×3×3 k-mesh, bands at 6 k-points): 53 s on 16 vCPUs (Intel Xeon).", "r²SCAN+rVV10 single point with independent-particle optics (12 atoms, 4×4×4 k-mesh, 142 bands, k·p interpolation between the k-points): 2.0 min on 4 vCPUs (Intel Xeon).", "r²SCAN+rVV10 single point with independent-particle optics (12 atoms, 4×4×4 k-mesh, 1 k-point for the optics, 27 empty bands): 38 s on 4 vCPUs (Intel Xeon).", "Together these used 25 vCPU-minutes."]}}